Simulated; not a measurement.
{"formula": "Sc5Ge0.75Sn2.25", "space_group": "P6_3/mcm", "property": "random alloy", "of": {"alloy": "Sc5(Ge1-xSnx)3", "x": 0.75}, "method": {"name": "r²SCAN on a special quasirandom cell of 64 atoms, at 0 K and without the entropy of mixing", "program": "The DFT code, and icet 4.0 for the arrangement", "known_error": "We have no test on such alloys, and in our tests on eight alloys of two metals, the mixing energy missed the measured or fitted one by 17 meV per atom on average, and by 48 in Cu–Au."}, "notes": ["Neither end member was found to have moments, and the cell was calculated without spin.", "r²SCAN puts grey tin, the reference for Sn, about 0.1 eV per atom too far below white tin, the metal (against the real difference in Mehl et al., arXiv:2010.07168). So a metal's formation energy can be about 0.1 eV too high for each Sn atom, as our fit to measured intermetallics also finds, with a wide scatter. That changes its energy above the hull only where elemental Sn is a competing phase."], "values": {"mixing_energy_meV_per_atom": 13.4, "interaction_parameter_eV_per_shared_site": 0.19, "formation_energy_eV_per_atom": -0.781, "density_g_per_cm3": 5.02, "volume_Å3_per_atom": 22.59, "volume_above_vegards_law_percent": 0.2}, "structure": {"cell": {"a": 8.305, "c": 6.051}, "sites": [["Sc", "4d", "1/3", "2/3", 0], ["Sc", "6g", 0.2382, 0, 0.25], [{"Ge": 0.25, "Sn": 0.75}, "6g", 0.6063, 0, 0.25]], "relaxed_in": "r²SCAN", "starting_structure": "one between the relaxed Sc5Ge3 and Sc5Sn3, both begun in the structure of Sc5Ge3, which is a calculated one from the Materials Project"}, "ground_state": {"method": "r²SCAN", "program": "dft", "energy_above_hull_meV_per_atom": 13}, "notes_on_the_results": {"notes": ["The mixing energy takes the end members on the cell's own k-points, and would be 13.4 meV per atom with them on their usual meshes. In our tests on small cells of metals, the k-points left errors of up to 4 meV per atom in the mixing energy.", "The structure is the supercell's average, in Sc5Ge3's symmetry, and the atoms lie up to 0.16 Å from its sites. A learned potential took the relaxation's first steps, and DFT finished it.", "The formation energy is relative to hcp Sc (ferromagnetic in r²SCAN, unlike the real metal; the moments lower that metal by about 40 meV per Sc atom), diamond Ge and grey Sn."]}, "run_times": {"this_property": ["r²SCAN single point, 8 runs (16 atoms): from 24 s (6×6×6 k-mesh, light settings) to 61 s (150 k-points, spin-polarised, light settings) on 4 vCPUs, summing to 5.3 min.", "r²SCAN single point, 4 runs: from 6 s (16 atoms, 150 k-points, light settings) to 38 s (32 atoms, 108 k-points, spin-polarised, light settings) on 16 vCPUs, summing to 79 s.", "r²SCAN single point (16 atoms, 150 k-points, spin-polarised, light settings): 3 s on one H100 GPU.", "r²SCAN relaxation (16 atoms, 175 k-points, 5 steps): 30 s on 4 vCPUs (Intel Xeon Platinum 8259CL).", "r²SCAN single point with band energies (16 atoms, 175 k-points, bands at 92 k-points): 54 s on 4 vCPUs (Intel Xeon Platinum 8259CL).", "The learned potential PET-MAD, first guess at the structure, which DFT may not use (16 atoms): 15 s on 4 vCPUs (AMD EPYC).", "r²SCAN single point, 10 runs (16 atoms): from 29 s (150 k-points, light settings) to 2.3 min (300 k-points) on 4 vCPUs (Intel Xeon), summing to 13 min.", "r²SCAN single point, 7 runs: from 27 s (16 atoms, 150 k-points, spin-polarised, light settings) to 5.9 min (64 atoms, 75 k-points) on 16 vCPUs (Intel Xeon), summing to 11 min.", "r²SCAN relaxation, 2 runs (5 steps): 11 s (16 atoms, 150 k-points) and 6.4 min (64 atoms, 36 k-points) on 16 vCPUs (Intel Xeon).", "r²SCAN single point with band energies (16 atoms, 175 k-points, bands at 78 k-points): 19 s on 16 vCPUs (Intel Xeon).", "The learned potential PET-MAD, relaxations of the shaken end members, with the choice of their supercell (64 atoms): 27 s on 4 vCPUs (AMD EPYC).", "icet and the learned potential PET-MAD, search for a special quasirandom structure, and its relaxation to start DFT from (64 atoms): 24 s on 4 vCPUs (AMD EPYC).", "Together these used 6.6 vCPU-hours and 3 s of an H100.", "Its runs, timed or not, include those on its pure end members."]}}